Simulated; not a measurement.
{"series": "surface segregation, as the crystal changes (dopant: S; face: (001)-2×1; cover: H)", "what_changes": "the crystal", "about": "These values are gathered from the members' own records, and the series may have further members that aren't given here. A pair of members is compared in the methods that have both. The methods disagree on it if two put it in opposite orders, each by more than any stated margin, and it's otherwise too close to tell if one is within that margin. Signs are counted likewise. A percentage is null where the mean size is within the margin. Agreement between methods doesn't show that they're right.", "quantities": [{"quantity": "the segregation energy from a deep layer to the lowest site in the outermost layer of the atoms that it replaces, with any cover left in place, in eV", "methods_and_checks": ["Plane-wave PAW DFT on slabs in the DFT code, with no zero-point terms. The structures were relaxed with r²SCAN+rVV10, and any other method is a single point on those. This sort of step missed our check against measurements. Against 6 measured segregation enthalpies on Si(001) and Ge(001), r²SCAN+rVV10 was off by 0.29 eV on average (53% of their mean size), and too low in 4. On the same structures the error was 0.30 eV (53%) in HSE06-D3(BJ), 0.26 eV (47%) in rev-vdW-DF2, 0.28 eV (51%) in RPBE. Of 9 differences over 0.3 eV between those cases, r²SCAN+rVV10 had the right sign in 8, and was off by 0.39 eV (72%) on average. The references are all one laboratory's, from growth that may not have reached equilibrium, and no compound was checked. RPBE has no dispersion term, so can put a state that dispersion binds, as it does a large adsorbed molecule, far too high. The methods' agreement is therefore also counted without it. "], "members": [{"member": "Ge, in a cell of four dimers", "note": "Its own record lists a doubt.", "r²SCAN+rVV10": -1.12, "HSE06-D3(BJ)": -1.38, "rev-vdW-DF2": -0.94, "RPBE": -1.0}, {"member": "Si", "note": "Its own record lists a doubt.", "r²SCAN+rVV10": -0.55, "HSE06-D3(BJ)": -0.81, "rev-vdW-DF2": -0.47, "RPBE": -0.48}, {"member": "diamond", "note": "Its own record lists a doubt. The program warned of one of its states in HSE06-D3(BJ), rev-vdW-DF2 and RPBE.", "r²SCAN+rVV10": -7.28, "HSE06-D3(BJ)": -7.27, "rev-vdW-DF2": -7.24, "RPBE": -7.2}], "agreement": {"margin": 0.03, "all methods but RPBE": {"on_each_member's_sign": {"agree": 3, "disagree": 0}, "on_each_pair's_order": {"agree": 3, "disagree": 0}}, "all methods": {"on_each_member's_sign": {"agree": 3, "disagree": 0}, "on_each_pair's_order": {"agree": 3, "disagree": 0}}, "HSE06-D3(BJ) against r²SCAN+rVV10": {"on_each_member's_sign": {"agree": 3, "disagree": 0}, "on_each_pair's_order": {"agree": 3, "disagree": 0}, "mean_difference": -0.17, "mean_absolute_difference_as_percent_of_the_mean_size": 5.9, "mean_absolute_difference_in_changes_between_members_as_percent_of_their_mean_size": 4.0}, "rev-vdW-DF2 against r²SCAN+rVV10": {"on_each_member's_sign": {"agree": 3, "disagree": 0}, "on_each_pair's_order": {"agree": 3, "disagree": 0}, "mean_difference": 0.1, "mean_absolute_difference_as_percent_of_the_mean_size": 3.4, "mean_absolute_difference_in_changes_between_members_as_percent_of_their_mean_size": 2.1}, "RPBE against r²SCAN+rVV10": {"on_each_member's_sign": {"agree": 3, "disagree": 0}, "on_each_pair's_order": {"agree": 3, "disagree": 0}, "mean_difference": 0.09, "mean_absolute_difference_as_percent_of_the_mean_size": 3.0, "mean_absolute_difference_in_changes_between_members_as_percent_of_their_mean_size": 0.7}}}, {"quantity": "the segregation energy from a deep layer to the lowest site in the second outermost layer of the atoms that it replaces, with any cover left in place, in eV", "methods_and_checks": ["Plane-wave PAW DFT on slabs in the DFT code, with no zero-point terms. The structures were relaxed with r²SCAN+rVV10, and any other method is a single point on those. This sort of step missed our check against measurements. Against 6 measured segregation enthalpies on Si(001) and Ge(001), r²SCAN+rVV10 was off by 0.29 eV on average (53% of their mean size), and too low in 4. On the same structures the error was 0.30 eV (53%) in HSE06-D3(BJ), 0.26 eV (47%) in rev-vdW-DF2, 0.28 eV (51%) in RPBE. Of 9 differences over 0.3 eV between those cases, r²SCAN+rVV10 had the right sign in 8, and was off by 0.39 eV (72%) on average. The references are all one laboratory's, from growth that may not have reached equilibrium, and no compound was checked. RPBE has no dispersion term, so can put a state that dispersion binds, as it does a large adsorbed molecule, far too high. The methods' agreement is therefore also counted without it. "], "members": [{"member": "Ge, in a cell of four dimers", "note": "Its own record lists a doubt.", "r²SCAN+rVV10": -0.45, "HSE06-D3(BJ)": -0.66, "rev-vdW-DF2": -0.34, "RPBE": -0.38}, {"member": "Si", "note": "Its own record lists a doubt.", "r²SCAN+rVV10": -0.23, "HSE06-D3(BJ)": -0.38, "rev-vdW-DF2": -0.18, "RPBE": -0.21}, {"member": "diamond", "note": "Its own record lists a doubt. The program warned of one of its states in HSE06-D3(BJ), rev-vdW-DF2 and RPBE.", "r²SCAN+rVV10": -5.23, "HSE06-D3(BJ)": -5.21, "rev-vdW-DF2": -5.18, "RPBE": -5.11}], "agreement": {"margin": 0.03, "all methods but RPBE": {"on_each_member's_sign": {"agree": 3, "disagree": 0}, "on_each_pair's_order": {"agree": 3, "disagree": 0}}, "all methods": {"on_each_member's_sign": {"agree": 3, "disagree": 0}, "on_each_pair's_order": {"agree": 3, "disagree": 0}}, "HSE06-D3(BJ) against r²SCAN+rVV10": {"on_each_member's_sign": {"agree": 3, "disagree": 0}, "on_each_pair's_order": {"agree": 3, "disagree": 0}, "mean_difference": -0.113, "mean_absolute_difference_as_percent_of_the_mean_size": 6.4, "mean_absolute_difference_in_changes_between_members_as_percent_of_their_mean_size": 4.6}, "rev-vdW-DF2 against r²SCAN+rVV10": {"on_each_member's_sign": {"agree": 3, "disagree": 0}, "on_each_pair's_order": {"agree": 3, "disagree": 0}, "mean_difference": 0.07, "mean_absolute_difference_as_percent_of_the_mean_size": 3.6, "mean_absolute_difference_in_changes_between_members_as_percent_of_their_mean_size": 1.2}, "RPBE against r²SCAN+rVV10": {"on_each_member's_sign": {"agree": 3, "disagree": 0}, "on_each_pair's_order": {"agree": 3, "disagree": 0}, "mean_difference": 0.07, "mean_absolute_difference_as_percent_of_the_mean_size": 3.6, "mean_absolute_difference_in_changes_between_members_as_percent_of_their_mean_size": 2.0}}}, {"quantity": "the segregation energy from a deep layer to a bare top site, whose covering atom goes to the gas as half a molecule, in eV", "methods_and_checks": ["Plane-wave PAW DFT on slabs in the DFT code, with no zero-point terms. The structures were relaxed with r²SCAN+rVV10, and any other method is a single point on those. This sort of step missed our check against measurements. Against 6 measured segregation enthalpies on Si(001) and Ge(001), r²SCAN+rVV10 was off by 0.29 eV on average (53% of their mean size), and too low in 4. On the same structures the error was 0.30 eV (53%) in HSE06-D3(BJ), 0.26 eV (47%) in rev-vdW-DF2, 0.28 eV (51%) in RPBE. Of 9 differences over 0.3 eV between those cases, r²SCAN+rVV10 had the right sign in 8, and was off by 0.39 eV (72%) on average. The references are all one laboratory's, from growth that may not have reached equilibrium, and no compound was checked. RPBE has no dispersion term, so can put a state that dispersion binds, as it does a large adsorbed molecule, far too high. The methods' agreement is therefore also counted without it. "], "members": [{"member": "Ge, in a cell of four dimers", "note": "Its own record lists a doubt. The program warned of one of its states in HSE06-D3(BJ).", "r²SCAN+rVV10": -1.31, "HSE06-D3(BJ)": -1.39, "rev-vdW-DF2": -1.17, "RPBE": -1.28}, {"member": "Si", "note": "Its own record lists a doubt. The program warned of one of its states in HSE06-D3(BJ).", "r²SCAN+rVV10": -1.24, "HSE06-D3(BJ)": -1.38, "rev-vdW-DF2": -1.08, "RPBE": -1.21}, {"member": "diamond", "note": "Its own record lists a doubt. The program warned of one of its states in HSE06-D3(BJ), rev-vdW-DF2 and RPBE.", "r²SCAN+rVV10": -7.51, "HSE06-D3(BJ)": -7.4, "rev-vdW-DF2": -7.4, "RPBE": -7.52}], "agreement": {"margin": 0.03, "all methods but RPBE": {"on_each_member's_sign": {"agree": 3, "disagree": 0}, "on_each_pair's_order": {"agree": 2, "disagree": 0, "too_close_to_tell": 1}}, "all methods": {"on_each_member's_sign": {"agree": 3, "disagree": 0}, "on_each_pair's_order": {"agree": 2, "disagree": 0, "too_close_to_tell": 1}}, "HSE06-D3(BJ) against r²SCAN+rVV10": {"on_each_member's_sign": {"agree": 3, "disagree": 0}, "on_each_pair's_order": {"agree": 2, "disagree": 0, "too_close_to_tell": 1}, "mean_difference": -0.0367, "mean_absolute_difference_as_percent_of_the_mean_size": 3.3, "mean_absolute_difference_in_changes_between_members_as_percent_of_their_mean_size": 4.0}, "rev-vdW-DF2 against r²SCAN+rVV10": {"on_each_member's_sign": {"agree": 3, "disagree": 0}, "on_each_pair's_order": {"agree": 3, "disagree": 0}, "mean_difference": 0.137, "mean_absolute_difference_as_percent_of_the_mean_size": 4.1, "mean_absolute_difference_in_changes_between_members_as_percent_of_their_mean_size": 0.8}, "RPBE against r²SCAN+rVV10": {"on_each_member's_sign": {"agree": 3, "disagree": 0}, "on_each_pair's_order": {"agree": 3, "disagree": 0}, "mean_difference": 0.0167, "mean_absolute_difference_as_percent_of_the_mean_size": 0.7, "mean_absolute_difference_in_changes_between_members_as_percent_of_their_mean_size": 0.6}}}]}